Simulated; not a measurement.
{"material": "amorphous SnO₂ on monolayer MoS₂", "family": "amorphous insulators on monolayer channels", "design": {"channel": "MoS2", "host": "Sn", "guest": "Sn", "share": 0.3, "nitrogen": 0}, "what": "one periodic stack of amorphous SnO₂ and monolayer MoS₂, with two interfaces", "formula": "Mo12Sn40H8O84S24", "method": "A stack is periodic, with one perfect trigonal prismatic sheet of 12 formula units between the two faces of a film of the insulator. The film was melted and quenched alone by the learned potential PET-MAD, with every mass set to 25 u, and four hydrogens on each face, which extra anions balance (two H₂O in an oxide). Restraints kept it within 21 Å, the anions apart, and each hydrogen on an anion near its face. That potential, with D3's dispersion, laid the sheet on the film and set the stack's height. Then r²SCAN+rVV10 relaxed its atoms for up to about eight steps at Γ, and r²SCAN at one other k-point lined up the sheet and the film's middle by the potentials at their atoms. The insulator's edges are medians over 6 cells of the glass alone, which PET-MAD quenched and r²SCAN relaxed. They are from PBE0 with 1/ε∞ of exact exchange, in one snapshot of PET-MAD's zero-point and 300 K vibrations. The sheet is cut from the 2H crystal, as r²SCAN+rVV10 relaxes that. Its edges are the free sheet's in HSE06, each moved as spin–orbit coupling moves r²SCAN's. The code is our DFT code, but for the crystal, the spin–orbit shifts and the glass's ε∞, which are VASP's.", "check_against_measurements": {"summary": "This method failed its check, against 20 barriers for holes by photoemission on MoS₂ and WS₂ of one or more layers. A change of insulator was 1.31 eV off (root mean square), where 0.5 was allowed and predicting no change gives 1.28. The values were 1.0 eV off, and the worst, one each of TiO₂ and ZnO, 2.5 eV. Three changes of channel on silica were 0.95 eV off, against 0.57. Six conduction edges by internal photoemission were from 0.4 eV too low to 1.4 eV too high. These figures are from before hydrogen was tethered to the anions in the melt. The channel's gap, which the barrier for electrons subtracts, is unchecked, as are the density, the permittivity and the bonds.", "properties": {}}, "caveats": ["The barriers rest on the dipoles of the film's faces, which the potential and the assumed amount of hydrogen set, and the standard errors leave that out. The potential feels no long-range field, and nothing keeps a film unpolarised. So a stack's barriers are for the film's middle, between faces whose own can differ by 2 eV. An insulator that is grown on a sheet may meet it quite differently, and its screening of the sheet's gap isn't included.", "A stack has a gap if r²SCAN gives it over 0.3 eV at its one k-point. The others are averaged in, and the mean is unsound if they are the majority.", "By our own rule, a cell is partly crystallised if its cations' strongest Bragg peak is over half a perfect crystal's. Glassy ones have 0.15 to 0.4 of it, and some lie between.", "The hybrid's gaps of these glasses can miss those of real films by about 2 eV either way. Silica's is 9.9 eV against a measured 8.9 (Afanas'ev and Stesmans, 2000).", "The quick quench leaves defects in some films, such as molecules of water, or silicon with under four anions."], "this_stack": {"electron_barrier_ev": -1.827, "hole_barrier_ev": 2.627, "r2scan_gap_at_one_k_point_ev": 0.347}, "mean_of_all_stacks": {"electron_barrier_ev": -1.781, "hole_barrier_ev": 2.582, "percent_with_a_gap": 81.25}, "partly_crystallised": false, "strongest_bragg_peak_of_the_cations": 0.285, "closest_pair_across_without_hydrogen": {"atoms": "S–O", "angstrom": 2.72}, "hydrogens_on_no_anion": 0, "oxygens_with_two_or_more_hydrogens": 1, "quench_ps": 15.0, "structure_from_learned_potential": {"lattice_angstrom": [[11.0, 0.0, 0.0], [-5.5, 9.526, 0.0], [0.0, 0.0, 26.094]], "sites_fractional": [["Mo", 0.1714, 0.6709, 0.0482], ["S", 0.8386, 0.339, 0.9897], ["S", 0.8383, 0.338, 0.1084], ["Mo", 0.3385, 0.0036, 0.0476], ["S", 0.0046, 0.6703, 0.9888], ["S", 0.0063, 0.6717, 0.1084], ["Mo", 0.1721, 0.1709, 0.0484], ["S", 0.8387, 0.8369, 0.989], ["S", 0.8386, 0.8374, 0.108], ["Mo", 0.3392, 0.5037, 0.0488], ["S", 0.0057, 0.1713, 0.989], ["S", 0.0054, 0.1703, 0.1082], ["Mo", 0.5043, 0.8361, 0.0476], ["S", 0.174, 0.5056, 0.99], ["S", 0.1726, 0.5053, 0.1083], ["Mo", 0.5057, 0.3387, 0.0482], ["S", 0.1713, 0.0044, 0.9885], ["S", 0.174, 0.005, 0.1077], ["Mo", 0.6718, 0.6701, 0.0486], ["S", 0.338, 0.3373, 0.9889], ["S", 0.3386, 0.3372, 0.1081], ["Mo", 0.839, 0.004, 0.0484], ["S", 0.5053, 0.6692, 0.9887], ["S", 0.5052, 0.6712, 0.1079], ["Mo", 0.6723, 0.1714, 0.0483], ["S", 0.3375, 0.8364, 0.9879], ["S", 0.338, 0.8363, 0.1068], ["Mo", 0.8387, 0.5051, 0.0491], ["S", 0.5063, 0.1723, 0.9885], ["S", 0.5054, 0.1715, 0.1071], ["Mo", 0.0058, 0.8371, 0.0485], ["S", 0.6731, 0.5051, 0.9892], ["S", 0.6714, 0.5045, 0.1085], ["Mo", 0.0056, 0.3377, 0.0489], ["S", 0.6729, 0.0047, 0.9886], ["S", 0.6707, 0.0029, 0.1074], ["O", 0.6158, 0.2814, 0.5953], ["Sn", 0.4184, 0.5167, 0.33], ["Sn", 0.281, 0.7467, 0.3546], ["O", 0.768, 0.821, 0.5632], ["O", 0.2616, 0.5661, 0.3273], ["Sn", 0.2235, 0.5573, 0.4778], ["O", 0.1009, 0.5989, 0.7615], ["O", 0.9371, 0.9443, 0.6484], ["O", 0.162, 0.7153, 0.2492], ["O", 0.5859, 0.4695, 0.5418], ["Sn", 0.863, 0.0279, 0.3629], ["O", 0.8255, 0.3935, 0.8074], ["O", 0.7397, 0.9905, 0.4298], ["O", 0.7467, 0.0332, 0.6219], ["O", 0.3635, 0.7903, 0.7902], ["O", 0.5648, 0.6625, 0.2872], ["O", 0.4403, 0.7703, 0.5769], ["O", 0.611, 0.2324, 0.752], ["Sn", 0.8039, 0.2538, 0.7475], ["O", 0.175, 0.659, 0.4209], ["O", 0.9187, 0.1937, 0.697], ["O", 0.358, 0.4992, 0.5132], ["Sn", 0.2551, 0.922, 0.2513], ["O", 0.899, 0.4228, 0.2433], ["Sn", 0.7251, 0.6549, 0.3217], ["O", 0.8002, 0.5601, 0.3727], ["Sn", 0.3788, 0.8722, 0.5244], ["O", 0.8685, 0.6134, 0.5692], ["O", 0.479, 0.8541, 0.3834], ["Sn", 0.5512, 0.0542, 0.3535], ["O", 0.4275, 0.1495, 0.3702], ["Sn", 0.0354, 0.3581, 0.6466], ["Sn", 0.9865, 0.5898, 0.2866], ["O", 0.7303, 0.5523, 0.7597], ["O", 0.3677, 0.7619, 0.6924], ["O", 0.8916, 0.415, 0.6956], ["Sn", 0.3026, 0.1262, 0.8222], ["O", 0.0245, 0.9654, 0.5321], ["O", 0.9674, 0.2739, 0.7908], ["O", 0.2213, 0.1372, 0.7046], ["O", 0.2531, 0.323, 0.3354], ["Sn", 0.2949, 0.5969, 0.7473], ["O", 0.7458, 0.8078, 0.3703], ["O", 0.2313, 0.4975, 0.819], ["O", 0.0044, 0.8416, 0.4478], ["O", 0.4277, 0.7502, 0.4768], ["Sn", 0.5428, 0.6663, 0.5537], ["O", 0.8699, 0.6812, 0.272], ["O", 0.0612, 0.2235, 0.6022], ["Sn", 0.6758, 0.4912, 0.6111], ["O", 0.703, 0.1304, 0.2156], ["O", 0.1806, 0.2107, 0.8184], ["Sn", 0.7154, 0.1686, 0.5781], ["O", 0.7153, 0.0436, 0.3204], ["Sn", 0.1762, 0.7942, 0.8104], ["O", 0.3179, 0.9975, 0.7663], ["O", 0.8946, 0.3561, 0.5934], ["Sn", 0.0962, 0.2193, 0.7522], ["O", 0.4464, 0.0477, 0.6752], ["O", 0.174, 0.3994, 0.7094], ["O", 0.6764, 0.0352, 0.74], ["O", 0.1, 0.7586, 0.3446], ["O", 0.3955, 0.9986, 0.1968], ["Sn", 0.2519, 0.7548, 0.6317], ["O", 0.2189, 0.1679, 0.4254], ["Sn", 0.1817, 0.0211, 0.4811], ["O", 0.9793, 0.2309, 0.3036], ["O", 0.2749, 0.8962, 0.5824], ["Sn", 0.8111, 0.2359, 0.2769], ["Sn", 0.9919, 0.6669, 0.4106], ["O", 0.0843, 0.6443, 0.8622], ["O", 0.153, 0.5537, 0.627], ["O", 0.4429, 0.5479, 0.7477], ["Sn", 0.5911, 0.781, 0.4266], ["Sn", 0.4363, 0.2074, 0.7071], ["Sn", 0.2344, 0.1303, 0.3484], ["O", 0.9631, 0.0099, 0.7447], ["O", 0.5694, 0.6022, 0.6228], ["O", 0.3821, 0.9173, 0.3084], ["Sn", 0.094, 0.3736, 0.3584], ["O", 0.6599, 0.7013, 0.4827], ["Sn", 0.8247, 0.2035, 0.4604], ["Sn", 0.0697, 0.9324, 0.7007], ["O", 0.1565, 0.6462, 0.5281], ["Sn", 0.916, 0.031, 0.5797], ["O", 0.0177, 0.7912, 0.762], ["Sn", 0.3614, 0.3708, 0.4573], ["O", 0.0254, 0.0066, 0.3456], ["O", 0.2016, 0.947, 0.8592], ["O", 0.7965, 0.6223, 0.6684], ["O", 0.9855, 0.3423, 0.8963], ["O", 0.4802, 0.5742, 0.4031], ["O", 0.9553, 0.2128, 0.4037], ["O", 0.0539, 0.8979, 0.2216], ["O", 0.6575, 0.249, 0.3154], ["Sn", 0.8598, 0.7492, 0.5114], ["O", 0.5604, 0.4454, 0.3291], ["O", 0.8236, 0.1108, 0.5274], ["Sn", 0.7985, 0.9776, 0.6938], ["O", 0.4317, 0.2949, 0.7761], ["Sn", 0.4639, 0.9447, 0.7361], ["O", 0.219, 0.4215, 0.4249], ["O", 0.9843, 0.477, 0.351], ["O", 0.539, 0.3938, 0.6742], ["Sn", 0.9425, 0.4974, 0.5335], ["O", 0.663, 0.7929, 0.7153], ["O", 0.883, 0.5856, 0.4745], ["Sn", 0.0257, 0.4559, 0.8334], ["Sn", 0.6108, 0.597, 0.7064], ["Sn", 0.9277, 0.6041, 0.7207], ["O", 0.6371, 0.4877, 0.8701], ["O", 0.542, 0.0747, 0.53], ["O", 0.6725, 0.2014, 0.4122], ["O", 0.257, 0.0904, 0.2772], ["O", 0.5406, 0.3621, 0.446], ["O", 0.4991, 0.2055, 0.8566], ["O", 0.2992, 0.9378, 0.4688], ["Sn", 0.6238, 0.3463, 0.3781], ["Sn", 0.6334, 0.3843, 0.8074], ["O", 0.7499, 0.3115, 0.508], ["O", 0.0048, 0.3999, 0.482], ["Sn", 0.5467, 0.2743, 0.5187], ["O", 0.0958, 0.7722, 0.6719], ["O", 0.3377, 0.2117, 0.5131], ["H", 0.4904, 0.0368, 0.2102], ["H", 0.7263, 0.2005, 0.1894], ["H", 0.065, 0.9818, 0.2386], ["H", 0.9733, 0.8152, 0.2398], ["H", 0.7011, 0.5863, 0.865], ["H", 0.5103, 0.2175, 0.8933], ["H", 0.2518, 0.4227, 0.8263], ["H", 0.0485, 0.4023, 0.9224]]}, "structure_after_r2scan": {"lattice_angstrom": [[11.0, 0.0, 0.0], [-5.5, 9.526, 0.0], [0.0, 0.0, 26.094]], "sites_fractional": [["Mo", 0.1873, 0.6079, 0.0449], ["S", 0.8524, 0.2728, 0.9863], ["S", 0.8535, 0.2739, 0.1052], ["Mo", 0.3539, 0.9408, 0.0441], ["S", 0.0201, 0.6065, 0.985], ["S", 0.0211, 0.6087, 0.1048], ["Mo", 0.1874, 0.1075, 0.0444], ["S", 0.8541, 0.7743, 0.9846], ["S", 0.8544, 0.7742, 0.1042], ["Mo", 0.355, 0.441, 0.0451], ["S", 0.0206, 0.1085, 0.9849], ["S", 0.0208, 0.1066, 0.1046], ["Mo", 0.5202, 0.7737, 0.0448], ["S", 0.1879, 0.4407, 0.9862], ["S", 0.1881, 0.4416, 0.1049], ["Mo", 0.5213, 0.2749, 0.0444], ["S", 0.1872, 0.9411, 0.9842], ["S", 0.1877, 0.9408, 0.1036], ["Mo", 0.6875, 0.6075, 0.0446], ["S", 0.3542, 0.2748, 0.9847], ["S", 0.3544, 0.2734, 0.1045], ["Mo", 0.8541, 0.9408, 0.0446], ["S", 0.5206, 0.6072, 0.9849], ["S", 0.5214, 0.6078, 0.1048], ["Mo", 0.6871, 0.107, 0.045], ["S", 0.3535, 0.7734, 0.9845], ["S", 0.354, 0.7752, 0.1044], ["Mo", 0.8542, 0.4408, 0.0453], ["S", 0.5213, 0.1081, 0.9845], ["S", 0.5205, 0.1077, 0.1034], ["Mo", 0.021, 0.7743, 0.0443], ["S", 0.689, 0.4414, 0.9848], ["S", 0.6869, 0.441, 0.1047], ["Mo", 0.0202, 0.2739, 0.0454], ["S", 0.687, 0.9405, 0.985], ["S", 0.6873, 0.9402, 0.1047], ["O", 0.6092, 0.2974, 0.5981], ["Sn", 0.4191, 0.5269, 0.3324], ["Sn", 0.2713, 0.7535, 0.3503], ["O", 0.7609, 0.8487, 0.5636], ["O", 0.2629, 0.5727, 0.3302], ["Sn", 0.2183, 0.5714, 0.479], ["O", 0.0953, 0.6255, 0.7619], ["O", 0.9303, 0.968, 0.6502], ["O", 0.1674, 0.7188, 0.2689], ["O", 0.5843, 0.4801, 0.5397], ["Sn", 0.862, 0.0411, 0.3664], ["O", 0.8144, 0.4126, 0.8106], ["O", 0.7356, 0.0042, 0.4324], ["O", 0.7389, 0.0542, 0.6236], ["O", 0.3591, 0.8183, 0.7915], ["O", 0.5649, 0.6766, 0.2907], ["O", 0.4284, 0.7977, 0.5816], ["O", 0.6072, 0.2602, 0.7498], ["Sn", 0.7989, 0.2801, 0.7485], ["O", 0.1802, 0.6778, 0.4218], ["O", 0.9098, 0.2205, 0.6974], ["O", 0.3539, 0.5187, 0.5159], ["Sn", 0.2512, 0.9262, 0.254], ["O", 0.8944, 0.4326, 0.2499], ["Sn", 0.726, 0.6705, 0.3245], ["O", 0.8115, 0.5732, 0.3708], ["Sn", 0.3661, 0.8893, 0.5253], ["O", 0.8634, 0.6358, 0.5704], ["O", 0.4685, 0.8597, 0.3855], ["Sn", 0.548, 0.062, 0.3564], ["O", 0.4259, 0.159, 0.3713], ["Sn", 0.0311, 0.3854, 0.648], ["Sn", 0.9706, 0.5934, 0.2961], ["O", 0.7243, 0.5764, 0.7587], ["O", 0.3595, 0.7866, 0.6937], ["O", 0.8867, 0.4423, 0.6971], ["Sn", 0.3004, 0.1514, 0.8221], ["O", 0.0209, 0.9899, 0.5354], ["O", 0.9633, 0.3024, 0.7912], ["O", 0.2157, 0.163, 0.7039], ["O", 0.2543, 0.3318, 0.3372], ["Sn", 0.289, 0.6241, 0.7482], ["O", 0.7438, 0.8197, 0.3738], ["O", 0.2269, 0.5269, 0.8193], ["O", 0.9982, 0.8614, 0.4529], ["O", 0.4356, 0.7713, 0.4834], ["Sn", 0.5343, 0.7016, 0.5536], ["O", 0.8688, 0.6945, 0.2738], ["O", 0.056, 0.249, 0.6043], ["Sn", 0.6643, 0.5093, 0.6101], ["O", 0.7218, 0.1269, 0.217], ["O", 0.1746, 0.2316, 0.8197], ["Sn", 0.71, 0.1888, 0.5796], ["O", 0.7119, 0.0513, 0.3238], ["Sn", 0.1694, 0.8197, 0.81], ["O", 0.3096, 0.0224, 0.7647], ["O", 0.8886, 0.3776, 0.5949], ["Sn", 0.0931, 0.2483, 0.7541], ["O", 0.4404, 0.0692, 0.6749], ["O", 0.1689, 0.4269, 0.7101], ["O", 0.6698, 0.0593, 0.7426], ["O", 0.0968, 0.7823, 0.3513], ["O", 0.3743, 0.9831, 0.1949], ["Sn", 0.247, 0.7842, 0.6329], ["O", 0.2207, 0.1857, 0.4273], ["Sn", 0.177, 0.0434, 0.4846], ["O", 0.9752, 0.2354, 0.3079], ["O", 0.2602, 0.9184, 0.5817], ["Sn", 0.8084, 0.2407, 0.2788], ["Sn", 0.9991, 0.6938, 0.4166], ["O", 0.0739, 0.6723, 0.8619], ["O", 0.1389, 0.5818, 0.6262], ["O", 0.4389, 0.5773, 0.7482], ["Sn", 0.5874, 0.7957, 0.428], ["Sn", 0.4299, 0.2304, 0.7062], ["Sn", 0.231, 0.1371, 0.351], ["O", 0.9575, 0.039, 0.746], ["O", 0.559, 0.6222, 0.6192], ["O", 0.3875, 0.9324, 0.3086], ["Sn", 0.0961, 0.3814, 0.3607], ["O", 0.6545, 0.7152, 0.4847], ["Sn", 0.8246, 0.2214, 0.4623], ["Sn", 0.0639, 0.96, 0.7026], ["O", 0.1544, 0.6701, 0.5266], ["Sn", 0.9131, 0.0554, 0.582], ["O", 0.0091, 0.8165, 0.7627], ["Sn", 0.3666, 0.3932, 0.4599], ["O", 0.0221, 0.0153, 0.3518], ["O", 0.1996, 0.9727, 0.8587], ["O", 0.7863, 0.6437, 0.6669], ["O", 0.9952, 0.3764, 0.8972], ["O", 0.4784, 0.5854, 0.4061], ["O", 0.9568, 0.225, 0.408], ["O", 0.0552, 0.8823, 0.2171], ["O", 0.6541, 0.2555, 0.3163], ["Sn", 0.8522, 0.7693, 0.5145], ["O", 0.5632, 0.4597, 0.3314], ["O", 0.8202, 0.1308, 0.5295], ["Sn", 0.793, 0.0047, 0.6954], ["O", 0.4252, 0.3183, 0.775], ["Sn", 0.4582, 0.97, 0.7369], ["O", 0.217, 0.4335, 0.428], ["O", 0.9898, 0.4861, 0.356], ["O", 0.527, 0.4167, 0.6729], ["Sn", 0.939, 0.5183, 0.5354], ["O", 0.6556, 0.8165, 0.7124], ["O", 0.8775, 0.6014, 0.476], ["Sn", 0.0183, 0.4843, 0.8349], ["Sn", 0.6027, 0.6197, 0.7053], ["Sn", 0.9205, 0.6314, 0.7198], ["O", 0.6051, 0.5091, 0.8658], ["O", 0.5347, 0.0906, 0.5311], ["O", 0.6728, 0.2147, 0.4137], ["O", 0.245, 0.0896, 0.2797], ["O", 0.5375, 0.3718, 0.4458], ["O", 0.4968, 0.2268, 0.8549], ["O", 0.2901, 0.9562, 0.4693], ["Sn", 0.623, 0.3556, 0.3786], ["Sn", 0.6265, 0.4097, 0.8069], ["O", 0.7465, 0.3276, 0.5095], ["O", 0.0028, 0.4181, 0.4851], ["Sn", 0.5424, 0.2869, 0.5196], ["O", 0.0896, 0.8002, 0.6729], ["O", 0.3348, 0.2319, 0.5157], ["H", 0.4694, 0.0133, 0.2065], ["H", 0.76, 0.1872, 0.1873], ["H", 0.0589, 0.9722, 0.2195], ["H", 0.9702, 0.8134, 0.238], ["H", 0.6457, 0.6073, 0.8581], ["H", 0.5087, 0.2319, 0.8917], ["H", 0.2659, 0.4704, 0.8316], ["H", 0.076, 0.363, 0.9009]]}, "definitions": "The barrier for holes is the channel's valence edge less the insulator's, and that for electrons is the insulator's conduction edge less the channel's. By our own rule, the glass's valence edge passes over one filled level for every 20 anions, which in oxides usually puts it 0.2 to 0.7 eV under the highest, and with nitrogen can put it further. Its conduction edge passes over up to as many empty levels that are spread over fewer than ten atoms.", "run_times": ["r²SCAN and HSE06 on the channel in our DFT code, 2 runs (3 to 12 atoms): 8 to 30 s each on 16 vCPUs (AMD EPYC, Intel Xeon).", "melt, quench and vibrations of the glass with PET-MAD, 6 runs (111 atoms): 838 to 2,584 s each on 4 vCPUs (AMD EPYC, Intel Xeon).", "r²SCAN relaxation of the glass in our DFT code, 6 runs (111 atoms): 96 to 337 s each on 16 vCPUs (AMD EPYC).", "levels of the glass in our DFT code, once with HSE06 and twice with dielectric-dependent PBE0, 6 runs (111 atoms): 281 to 1,157 s each on 16 vCPUs (AMD EPYC, Intel Xeon).", "melt and quench of the film with PET-MAD, 16 runs (132 atoms): 1,699 to 2,839 s each on 4 vCPUs (AMD EPYC).", "relaxation of the sheet on the film with PET-MAD and D3, 16 runs (168 atoms): 515 to 699 s each on 4 vCPUs (AMD EPYC).", "r²SCAN+rVV10 relaxation of the stack in our DFT code, 16 runs (168 atoms): 71 to 121 s each on 16 vCPUs (AMD EPYC, Intel Xeon)."]}